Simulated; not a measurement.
{"formula": "Sr2TmNbO6", "space_group": "Imm2", "property": "core-level shift in X-ray photoemission", "of": {"line": "O 1s", "reference": "IrO₂, in space group 136"}, "method": {"name": "r²SCAN without spin–orbit coupling, with a core electron taken out of one atom in a supercell of 80 atoms, and the valence electrons relaxed (ΔSCF). Our own script subtracts the reference crystal's result", "program": "VASP 6.6.1, with our DFT code and pydefect 0.10.1 for a charged supercell's images", "known_error": "In our tests on 16 lines of oxides with a gap, 11 shifts were 0.4 to 1.5 eV above the measured ones, by 1.1 on average, and the others, which were Ti's and those of the narrow-gap Bi₂O₂Se, were up to 0.8 below them."}, "notes": ["The hole leaves the supercell charged. The screening part includes a correction of +0.48 eV for its periodic images, with the electrons' permittivity of 4.2 that our DFT code gives in r²SCAN.", "Counted from the valence band's top, as the known error's measurements of such crystals are too, a shift tells as much of that top as of the atom's charge. Counted from the Fermi level, as most spectra are, the line would lie higher by up to that top's real distance from the conduction band. The top is r²SCAN's, whose error differs between kinds of state, so a small shift between two crystals with unlike tops may be the functional's.", "The 4f electrons of Tm are held in the core, so the line is counted from a valence band's top that leaves out their levels, though those may be the real crystal's highest filled ones.", "The sites of O are numbered as the structure lists them, and a value without a site is the mean over its atoms.", "A positive shift is a higher binding energy than the reference's. The initial-state part is from the level's depth in the ground state, and the screening part is positive where the hole is screened less well than in the reference. Satellites, vibrations and surfaces are left out.", "The level's depth is from the crystal's own cell, and the screening part from two runs of the supercell with the same settings, with the hole and without. There the hole's atom is a species of its own, and the others may have softer PAW files.", "The reference was calculated at its measured structure.", "The remaining notes are on the crystal's structure and ground state.", "Tm is calculated as trivalent, with its 4f electrons held in the core, so their moment and levels are left out. Its PAW file is pslibrary's, regenerated with an added f projector that was set by agreement with VASP.", "Tm's empty 4f level may really lie below the conduction band, and narrow the gap.", "The gap in r²SCAN is usually too narrow, unless a real 4f level lies inside it."], "structure": {"cell": {"a": 5.847, "b": 8.267, "c": 5.883}, "sites": [["Sr", "4d", 0, 0.2506, 0], ["Tm", "2a", 0, 0, 0.4759], ["Nb", "2b", 0, 0.5, 0.4731], ["O", "4c", 0.2538, 0, 0.1974], ["O", "4c", 0.2684, 0, 0.7201], ["O", "4d", 0, 0.2611, 0.4546]], "relaxed_in": "r²SCAN", "starting_structure": "a calculated one from the Materials Project"}, "values": {"binding_energy_from_the_valence_band_top_eV": 527.77, "binding_energy_shift_eV": -2.23, "initial_state_part_eV": -3.68, "screening_part_eV": 1.44, "binding_energy_from_the_valence_band_top_by_site_eV": {"O1": 527.88, "O2": 527.61, "O3": 527.8}, "binding_energy_shift_by_site_eV": {"O1": -2.12, "O2": -2.39, "O3": -2.2}, "initial_state_part_by_site_eV": {"O1": -3.53, "O2": -3.84, "O3": -3.66}, "screening_part_by_site_eV": {"O1": 1.41, "O2": 1.45, "O3": 1.46}, "counted_from": "the valence band's top", "reference_counted_from": "the Fermi level"}, "ground_state": {"method": "r²SCAN", "program": "our DFT code", "energy_above_hull_meV_per_atom": 53, "magnetic_order_without_4f_moments": "none"}, "notes_on_the_results": {"notes": ["The remaining notes are on the crystal's structure and ground state.", "The crystal's relaxation began in space group Pnn2 with 20 atoms in the primitive cell, and ended within 0.03 Å of the higher symmetry of space group Imm2.", "The crystal lies 53 meV per atom above another structure of this formula, one built by analogy with a form of Sr₂LuNbO₆, in space group P2_1/c."]}, "run_times": {"this_property": ["Our DFT code, r²SCAN DFPT permittivity and Born charges with their ground state (10 atoms, 4×4×4 k-mesh, 4×4×4 k-mesh for the field's response in a reduced basis, 8×8×8 k-mesh for the sum of the electric susceptibility): 61 s on 16 vCPUs (AMD EPYC).", "pydefect, image-charge correction: 2 s on 4 vCPUs (AMD EPYC).", "Its runs, timed or not, include those on its reference."]}}